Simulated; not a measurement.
{"formula": "LaAlSn", "space_group": "P-6m2", "property": "relaxed structure and formation energy", "method": {"name": "r²SCAN", "program": "dft", "known_error": "On alloys and other crystals with few anions or none in our tests, it missed measured formation enthalpies by 0.05 eV per atom and volumes by 1.5% on average. Its competing phases and elements may have used any of our builds. Put on one zero, their energies agreed within 0.13 meV per atom in nine of ten, but about one magnetic run in fifty ended in another state."}, "notes": ["The values with spin–orbit coupling rest on a further run, with no atom moved. All the others leave it out.", "The hull is built from a list of measured and predicted phases of these elements, in the same method. Most of those were relaxed by a learned potential and then loosely by DFT, which in a few left the potential's cell as it was.", "The states at the Fermi level are averaged over about 0.1 eV.", "The formation energy is relative to double hcp La, fcc Al and grey Sn.", "r²SCAN puts grey tin, the reference for Sn, about 0.1 eV per atom too far below white tin, the metal (against the real difference in Mehl et al., arXiv:2010.07168). So a metal's formation energy can be about 0.1 eV too high for each Sn atom, as our fit to measured intermetallics also finds, with a wide scatter. That changes its energy above the hull only where elemental Sn is a competing phase."], "values": {"formation_energy_eV_per_atom": -0.676, "energy_above_hull_meV_per_atom": 11, "cohesive_energy_eV_per_atom": 4.27, "band_gap_eV": 0.0, "states_at_fermi_level_per_eV_per_atom": 0.17, "unenhanced_sommerfeld_coefficient_mJ_per_K2_per_mol_of_atoms": 0.41, "density_g_per_cm3": 5.87, "volume_Å3_per_atom": 26.81, "magnetic_order": "none", "formation_energy_with_spin_orbit_eV_per_atom": -0.678, "band_gap_with_spin_orbit_eV": 0.0, "states_at_fermi_level_with_spin_orbit_per_eV_per_atom": 0.17, "dimensions_of_bonding": 3, "is_polar": false, "nearest_neighbours_Å": {"Al–Sn": 2.65, "La–Sn": 3.45}, "neighbours": {"La": "6 Sn at 3.45 Å and 6 Al at 3.45 Å", "Al": "3 Sn at 2.65 Å and 6 La at 3.45 Å", "Sn": "3 Al at 2.65 Å and 6 La at 3.45 Å"}, "lowest_mixture_of_other_formulas": [{"formula": "La2Sn3", "space_group": "P-1", "share_of_atoms": 0.556, "formation_energy_eV_per_atom": -0.837, "structure_is_from": "the Materials Project"}, {"formula": "LaAl3", "space_group": "P6_3/mmc", "share_of_atoms": 0.444, "formation_energy_eV_per_atom": -0.481, "structure_is_from": "the Materials Project"}], "energy_above_that_mixture_meV_per_atom": 3}, "structure": {"cell": {"a": 4.583, "c": 4.422}, "sites": [["La", "1a", 0, 0, 0], ["Al", "1d", "1/3", "2/3", 0.5], ["Sn", "1f", "2/3", "1/3", 0.5]], "relaxed_in": "r²SCAN", "before_relaxation": {"source": "a guess, made by putting other elements into a known structure and scaling its cell", "space_group": "P-6m2", "cell": {"a": 4.465, "c": 4.754}, "sites": [["La", "1a", 0, 0, 0], ["Al", "1d", "1/3", "2/3", 0.5], ["Sn", "1f", "2/3", "1/3", 0.5]]}}, "notes_on_the_results": {"notes": ["DFT reaches this structure both by itself and after a learned potential has taken the relaxation's first steps. No distortion of lower symmetry was looked for, except any that an order of spins or orbitals brings, so the crystal may be unstable against one.", "The crystal lies 11 meV per atom above another structure of this formula, one built by analogy with a form of LaAlGe, in space group I4_1md. That structure has a formation energy of −0.687 eV per atom and 27.0 Å³ per atom, and is listed with 6 atoms in its primitive cell. On its own mesh of k-points, that structure's gap is zero in r²SCAN.", "No lower state came from starting with parallel spins.", "It has no gap, as the valence and conduction bands overlap, by at least 0.68 eV.", "With spin–orbit coupling it has no gap, as the valence and conduction bands overlap by at least 0.67 eV. Without it there is none, as they overlap by at least 0.68 eV. The two overlaps come from different k-points, so a change in them needn't all be the coupling's."]}, "run_times": {"relaxation_and_ground_state": ["The learned potential PET-MAD, first guess at the structure, which DFT may not use (3 atoms): 14 s on 4 vCPUs (AMD EPYC).", "r²SCAN single point, 5 runs (3 atoms): from 7 s (150 k-points, spin-polarised) to 9 s (8×8×8 k-mesh, spin-polarised, light settings) on 4 vCPUs (AMD EPYC), summing to 38 s.", "r²SCAN relaxation, 3 runs (3 atoms): from 6 s (6×6×6 k-mesh, 2 steps) to 8 s (576 k-points, 5 steps) on 4 vCPUs (AMD EPYC), summing to 21 s.", "r²SCAN relaxation (3 atoms, 15×15×15 k-mesh, 4 steps): 16 s on 16 vCPUs (AMD EPYC).", "r²SCAN single point with band energies, 4 runs (3 atoms, 9×9×9 k-mesh): from 5 s (bands at 14 k-points) to 17 s (bands at 643 k-points) on 4 vCPUs (AMD EPYC), summing to 40 s.", "r²SCAN single point with density of states (3 atoms, 13×13×13 k-mesh): 11 s on 4 vCPUs (AMD EPYC).", "r²SCAN+SOC single point with density of states (3 atoms, 13×13×13 k-mesh): 18 s on 16 vCPUs (AMD EPYC).", "r²SCAN+SOC single point with band energies (3 atoms, 13×13×13 k-mesh, bands at 10 k-points): 10 s on 16 vCPUs (AMD EPYC).", "Together these used 20 vCPU-minutes."]}}